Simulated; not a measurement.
{"formula": "ScCoCuIn", "space_group": "F-43m", "property": "altermagnetism and spin splitting", "method": {"name": "r²SCAN", "program": "dft", "known_error": "Its classing of a given order agreed with a second analysis for all 137 antiferromagnets in our tests, so it is as sure as the calculated order and structure."}, "notes": ["The remaining notes are on the crystal's structure and ground state.", "r²SCAN puts the magnetic metals Cr, Fe and Co too low in energy beside many of their compounds, so one that has been made can seem unstable, most of all where that element is among its competing phases.", "r²SCAN can give a metal moments that are too large, or that the real one lacks, and can choose the wrong order."], "values": {"is_altermagnet": false, "largest_spin_moment_within_a_sphere_μB": 1.71}, "structure": {"cell": {"a": 6.35}, "sites": [["Sc", "4a", 0, 0, 0], ["Co", "4c", 0.25, 0.25, 0.25], ["Cu", "4d", 0.75, 0.75, 0.75], ["In", "4b", 0.5, 0.5, 0.5]], "relaxed_in": "r²SCAN", "starting_structure": "a calculated one from the Open Quantum Materials Database"}, "ground_state": {"method": "r²SCAN", "program": "dft", "energy_above_hull_meV_per_atom": 46, "magnetic_order": "antiferromagnetic"}, "notes_on_the_results": {"notes": ["In the calculated order, spins are opposed in 2/3 of the Co–Co pairs at 4.49 Å and in none at 6.35 Å. The real crystal's pattern can be another.", "It isn't an altermagnet, since a translation takes one spin's atoms to the other's, which makes the two spins' bands the same at every k-point. None of the orders that were searched is one."]}}